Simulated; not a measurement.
{"formula": "Au6Sn2Ge", "space_group": "C2/m", "property": "electric field gradients and quadrupole couplings", "method": {"name": "r²SCAN", "program": "dft", "known_error": "These runs use's own PAW data, which differ from the ground state's."}, "notes": ["The gradients are for atoms at rest. Vzz is the tensor's principal value of largest size. A coupling is the size of eQVzz/h, for the isotope's tabulated quadrupole moment Q (Stone, IAEA, INDC(NDS)-0833, 2021). A site's number counts its element's sites in the structure's order.", "Spin–orbit coupling is left out, which can move the gradients at and beside Au and Sn. In our tests it moved some heavy elements' by next to nothing, and Bi's in Bi₂Se₃ by over half."], "caution": "Some of these results are doubtful; see the notes after them.", "values": {"sites": {"Au1": {"Vzz_1e21_V_per_m2": -15.8, "asymmetry": 0.06, "Vzz_axis": "along a", "isotope": "197Au", "quadrupole_coupling_size_MHz": 209, "highest_NQR_line_MHz": 105}, "Au2": {"Vzz_1e21_V_per_m2": -4.05, "asymmetry": 0.03, "Vzz_axis": "towards a neighbouring Sn", "isotope": "197Au", "quadrupole_coupling_size_MHz": 53.5, "highest_NQR_line_MHz": 26.8}, "Au3": {"Vzz_1e21_V_per_m2": -6.75, "asymmetry": 0.19, "Vzz_axis": "along a", "isotope": "197Au", "quadrupole_coupling_size_MHz": 89.3, "highest_NQR_line_MHz": 44.9}, "Sn": {"Vzz_1e21_V_per_m2": -13.6, "asymmetry": 0.32}, "Ge": {"Vzz_1e21_V_per_m2": -12.8, "asymmetry": 0.36, "isotope": "73Ge", "quadrupole_coupling_size_MHz": 60.8, "highest_NQR_line_MHz": 10.0}}}, "structure": {"cell": {"a": 17.063, "b": 3.73, "c": 6.351, "beta": 110}, "sites": [["Au", "4i", 0.1103, 0, 0.8166], ["Au", "4i", 0.2621, 0, 0.1863], ["Au", "4i", 0.471, 0, 0.6818], ["Sn", "4i", 0.1614, 0, 0.4442], ["Ge", "2a", 0, 0, 0]], "relaxed_in": "r²SCAN", "starting_structure": "a calculated one from the Alexandria database"}, "ground_state": {"method": "r²SCAN", "program": "dft", "energy_above_hull_meV_per_atom": 110, "magnetic_order": "none"}, "notes_on_the_results": {"notes": ["By Löwdin's projections in the DFT code, Au1's d orbitals hold 9.71 electrons, and dxy + dx²−y² − (dxz + dyz)/2 − dz² is +0.08, with z along the axis of Vzz; Au2's d orbitals hold 9.71 electrons, and dxy + dx²−y² − (dxz + dyz)/2 − dz² is +0.04, with z along the axis of Vzz; Au3's d orbitals hold 9.65 electrons, and dxy + dx²−y² − (dxz + dyz)/2 − dz² is −0.01, with z along the axis of Vzz. These counts move charge from anions to cations, so they compare only between sites with like neighbours, and to about 0.03 electron. A positive imbalance makes Vzz more positive, but uneven p orbitals, which aren't counted, often outweigh it.", "The gradient at Au1, Au2 and Au3 is less sure than the known error says. Those of linear gold(I) were 11 to 38% too small, and those of square-planar gold(III) up to 1.9 mm/s off, most of all where the measured one is near zero.", "At Sn and Ge, a coarser mesh of k-points may change the gradient by up to a quarter, or by 0.04 × 10²¹ V/m² where it is small."]}, "run_times": {"this_property": ["r²SCAN single point with electric field gradients (9 atoms, 2,496 k-points): 2.7 min on 16 vCPUs (Intel Xeon).", "r²SCAN single point with electric field gradients on a coarser k-mesh as a check (9 atoms, 1,080 k-points): 3.2 min on 4 vCPUs (Intel Xeon).", "r²SCAN single point (9 atoms, 480 k-points): 18 s on 16 vCPUs (Intel Xeon).", "Together these used 61 vCPU-minutes."]}}